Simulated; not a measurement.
{"formula": "VCrC", "space_group": "P2_1/c", "property": "plasma frequency and Fermi velocity", "method": {"name": "r²SCAN", "program": "The DFT code and BoltzTraP2 26.3.1", "known_error": "In our tests on 28 metals, its plasma frequencies missed the measured ones by 13% in the median and were mostly too high, most of all in the magnets Fe and FeSn, at 1.7 and 2.6 times the measured."}, "notes": ["BoltzTraP2 interpolated the bands from 1736 irreducible k-points. The sums over the Fermi surface are at 300 K, without spin–orbit coupling. The plasma frequency is Drude's, unscreened. All electrons are taken to have one mean free path λ, which isn't calculated. Correlations that make electrons heavier are left out.", "These are the figures of the magnetic order that is given, and can change much with that order.", "The remaining notes are on the crystal's structure and ground state.", "r²SCAN puts the magnetic metals Cr, Fe and Co too low in energy beside many of their compounds, so one that has been made can seem unstable, most of all where that element is among its competing phases.", "r²SCAN can give a metal moments that are too large, or that the real one lacks, and can choose the wrong order."], "values": {"plasma_frequency_eV": 1.7, "rms_fermi_velocity_1e5_m_per_s": 1.64, "resistivity_times_mean_free_path_1e-16_ohm_m2": 30.0, "lowest_plasma_frequency_eV": 1.6, "highest_plasma_frequency_eV": 1.81, "resistivity_times_mean_free_path_along_best_axis_1e-16_ohm_m2": 26.9, "resistivity_times_mean_free_path_along_worst_axis_1e-16_ohm_m2": 33.8}, "structure": {"cell": {"a": 4.444, "b": 4.983, "c": 7.106, "beta": 127.13}, "sites": [["V", "4e", 0.1269, 0.0801, 0.3828], ["Cr", "4e", 0.3614, 0.5744, 0.6156], ["C", "4e", 0.3734, 0.7512, 0.3714]], "relaxed_in": "r²SCAN", "starting_structure": "a calculated one from the Alexandria database"}, "ground_state": {"method": "r²SCAN", "program": "dft", "energy_above_hull_meV_per_atom": 121, "magnetic_order": "antiferromagnetic"}, "notes_on_the_results": {"notes": ["The plasma frequency is 1.81 eV along b, 1.69 at 17° from the normal to the bc plane and 1.60 at 17° from c, with a root mean square of 1.70. On their own k-mesh, these sums have 0.43 states per eV and atom at the Fermi level.", "The resistivity times λ is 26.9 × 10⁻¹⁶ Ω m² along b, 30.0 at 10° from the normal to the bc plane and 33.8 at 10° from c, with a harmonic mean of 30.0."]}, "run_times": {"this_property": ["r²SCAN single point with band energies, 11 runs (24 atoms, 336 k-points, spin-polarised): from 56 s (bands at 88 k-points) to 1.7 min (bands at 434 k-points) on 16 vCPUs (AMD EPYC), summing to 15 min.", "BoltzTraP2, band interpolation and Boltzmann transport, 4 runs (24 atoms, 18 bands): from 5 s (248 irreducible k-points) to 16 s (1,736 irreducible k-points) on 4 vCPUs (Intel Xeon), summing to 34 s.", "Together these used 4.0 vCPU-hours."]}}